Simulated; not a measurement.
{"formula": "Sr2SnTeSe5", "space_group": "Cmc2_1", "property": "Bader charges", "method": {"name": "r²SCAN+rVV10, with Bader's analysis of the density", "program": "our DFT code", "known_error": "In our tests on over 100 crystals, our DFT code's and VASP's mean charges of an element differed by 0.01 e in the median, and by about 0.3 e at most, in perchlorates, where our DFT code's match a calculation with all the electrons."}, "notes": ["Sites are numbered by element in the order of the structure's list, and are given only where an element's atoms differ by 0.05 e or more.", "A Bader charge is not an oxidation state: in a salt it's usually smaller, and in an alloy it also counts how the atoms share the space.", "Our own script averages the atoms' charges, and gives any maximum of the density on a bond between two like atoms of a non-metal or metalloid to those atoms.", "Electrons between the atoms, as in an electride, count as an atom's unless the density has a maximum there.", "The values leave out spin–orbit coupling."], "structure": {"cell": {"a": 4.687, "b": 17.575, "c": 12.686}, "sites": [["Sr", "4a", 0, 0.1084, 0], ["Sr", "4a", 0, 0.1294, 0.3542], ["Sn", "4a", 0, 0.4399, 0.2583], ["Te", "4a", 0, 0.2138, 0.6407], ["Se", "4a", 0, 0.0281, 0.6729], ["Se", "4a", 0, 0.288, 0.0405], ["Se", "4a", 0, 0.313, 0.3596], ["Se", "4a", 0, 0.3577, 0.6774], ["Se", "4a", 0, 0.4823, 0.9305]], "relaxed_in": "r²SCAN+rVV10", "starting_structure": "a calculated one from the Alexandria database"}, "values": {"mean_charges_e": {"Sr": 1.55, "Sn": 1.06, "Te": 0.51, "Se": -0.93}, "charges_of_unlike_sites_e": {"Se1": -0.85, "Se2": -0.66, "Se3": -1.06, "Se4": -0.95, "Se5": -1.15}, "mean_basin_volumes_Å3": {"Sr": 20.4, "Sn": 21.4, "Te": 28.2, "Se": 34.2}}, "ground_state": {"method": "r²SCAN+rVV10", "program": "our DFT code", "energy_above_hull_meV_per_atom": 119, "magnetic_order": "none"}, "run_times": {"this_property": ["Our DFT code, r²SCAN+rVV10 single point with Bader charges (18 atoms, 180 k-points): 60 s on 16 vCPUs (AMD EPYC)."]}}